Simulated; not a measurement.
{"property": "binding of a point defect to a dislocation", "host": "SiC", "host_structure": "4H", "dislocation": "basal 90° Shockley partial", "burgers_vector": "1/3⟨1-100⟩, 1.78 Å long", "line": "⟨11-20⟩", "glide_plane": "(0001)", "core": "Si core", "form": "glide set, with the double-period reconstruction", "defect": "Fe in place of Si", "series": ["Substitutes for Si, and its vacancy, at the basal 90° Shockley partial (Si core; double period) in 4H-SiC, by defect", "Fe in place of Si at the dislocations of 4H-SiC, by dislocation"], "definition": "The defect's energy in the perfect crystal less that at its best place found at the core, each over the same cell without it, so that a positive value means attraction. The defect is defined by the atoms added and removed, and may take any shape. The main value has the Fermi level at the middle of each method's own gap, and on each side the charge that HSE06 makes stable there, among those found. The cores' own bands keep their filling.", "cell": "A periodic cell of 896 atoms, 12.3 Å long along the line, has two straight dislocations of opposite sign, joined by a ribbon of single Shockley stacking fault. Each lies 19 Å from the nearest other, and the cell was strained to cancel its mean stress, except along the line. The two cores are chemically unlike. One dislocation takes the defect.", "method": "Plane-wave PAW DFT in our DFT code, at 0 K, with no vibrations or spin–orbit coupling. Every run has a cutoff of 330 eV (the middle of its fade, and below the program's default for many elements) and Gaussian smearing of 0.01 eV. r²SCAN relaxed the structures, at its own lattice. The values in HSE06 and a dielectric-dependent r²SCAN hybrid (15.1% exact exchange, which is 1/ε∞ in r²SCAN) are single points on those. Each supercell's energy follows our DFT code's search for lower electronic states, magnetic ones included. The reference is a perfect supercell of 896 atoms with the same length along the line. Forces are under 0.02 eV/Å, at the k-point (¼, ¼, ¼). Charged cells have Kumagai and Oba's correction, with r²SCAN's static permittivity (a mean of 10.0), and the two cells are aligned by the potential at the atoms farthest from the cores. A charge counts only where our own test finds its carriers bound to the defect, and not spread through the cell or along a core. A carrier that only a hybrid's own relaxation would trap is missed.", "search": "At the core the learned potential PET-OMat made 64 relaxations, from unlike sites and from random leaps. At each charge of the main search another learned potential relaxed 44 starts. DFT relaxed 25 structures: the lowest of those and some sites picked for their strain or bonding, and at other charges its own lowest and some with a bond opened. The perfect crystal was searched likewise, with 10 in DFT. At the charge +2 at the core, HSE06 was also run on a structure of higher spin (3 C at 1.99–2.06 Å, 0.7 Å from the core's middle), which in r²SCAN has 4 μB and lies 0.11 eV above the best. Each hybrid that ran at that charge takes the lower of the two, which in HSE06 is that structure. At the charge −1 at the core, HSE06 was also run on a structure of higher spin (4 C at 2.03–2.09 Å, 2.0 Å from the core's middle), which in r²SCAN has 5 μB and lies 0.39 eV above the best. It isn't used. At the charge +1 in the perfect crystal, HSE06 was also run on a structure of higher spin (4 C at 1.93 Å), which in r²SCAN has 3 μB and lies 0.10 eV above the best. Each hybrid that ran at that charge takes the lower of the two, which in HSE06 is that structure.", "known_errors": "This kind of calculation missed its small check against measurements. In Si, r²SCAN binds neutral O 44% and neutral B 90% more strongly than measured, and neutral Au 53% more weakly, though measurements average over sites. A weaker check of sites, mostly against images of nitride alloys, passed with 9 of 10: in eight cases in GaN, AlN and diamond (four from one experiment) r²SCAN puts the solute on the observed side of the core, as its size alone would, and in GaN it picks the dislocation that gathers more Al, but not the one that gathers more Mg. Binding energies in other hosts, and the charge levels, are unchecked. In 15 repeats, a cell with 1.8 times the atoms changed r²SCAN's binding by 0.025 eV (3%) on average, and by up to 0.08 eV (20%) for a charged dopant in GaAs. In 5, a longer line changed it by 0.016 eV (1%) on average. In 29 random cases, two searches from different seeds, one twice as wide and neither with exchanges of atoms, gave main values within 0.05 eV in 25. For a vacancy and an interstitial in SiC they differed by 0.6 and 0.7 eV (19 and 66%). In 6 cases the energy at some charge differed by over 0.1 eV, so the other charges and the levels are less sure. On 67 bindings in 14 semiconductors, r²SCAN in VASP differed by 0.024 eV (2%) on average, and at most by 0.18 eV (43%), for Cu in InP. That leaves out five in which VASP ended in another spin state, and those in which it gave no value. In 58 tests of r²SCAN, PBEsol and RPBE on small cells, these settings gave forces within 0.5% of those at 600 eV with the default cores.", "charge": {"at_the_core": 0, "in_the_perfect_crystal": -1}, "binding_energy_eV": {"r²SCAN": 1.38, "HSE06": 1.37, "dielectric-dependent r²SCAN hybrid": 1.31}, "by_charge": {"+3": {"r²SCAN in the perfect crystal": "not calculated"}, "+2": {"r²SCAN in the perfect crystal": "4 C at 1.88–1.89 Å, 2.0 μB, and metastable, as freeing carriers to a band gains 0.06 eV"}, "+1": {"r²SCAN at the core": "3 C at 1.90–1.98 Å, 3.0 μB", "r²SCAN in the perfect crystal": "4 C at 1.88–1.89 Å, 1.0 μB", "binding_eV": {"r²SCAN": 2.12, "HSE06": 2.5}}, "0": {"r²SCAN at the core": "3 C at 1.91–2.00 Å, 4.0 μB", "binding_eV": {"r²SCAN": 1.84, "HSE06": 2.06}}, "−1": {"r²SCAN at the core": "3 C + 1 Si at 1.89–2.37 Å, 3.0 μB", "r²SCAN in the perfect crystal": "4 C at 2.00 Å, 5.0 μB", "binding_eV": {"r²SCAN": 1.11, "HSE06": 0.99}}, "−2": {"r²SCAN at the core": "4 C at 2.06–2.13 Å, 4.0 μB", "r²SCAN in the perfect crystal": "4 C at 2.02–2.03 Å, 4.0 μB", "binding_eV": {"r²SCAN": 1.11, "HSE06": 1.2}}}, "charge_levels": {"about": "Transitions between the charges that count, in eV above the perfect crystal's valence edge, so with no shallow, hydrogen-like ones. HSE06 has only the charges that r²SCAN makes stable, or nearly so, in or near its gap, at the core or in the crystal. The core's are given only within the window in which the clean core stays neutral, as judged by the clean array's bands and by opening a bond to trap two carriers.", "r²SCAN": {"crystal's_gap": 2.61, "in_the_perfect_crystal": {"+1/0": 0.52, "0/−1": 0.84}, "window": [0.48, 2.4], "at_the_core": {"+1/0": 0.8, "0/−1": 1.57}, "binding_eV_with_the_Fermi_level_at_the_window's_ends": [2.12, 1.11]}, "HSE06": {"crystal's_gap": 3.14, "in_the_perfect_crystal": {"+2/+1": 0.03, "+1/0": 0.46, "0/−1": 0.88, "−1/−2": 2.86}, "window": [0.6, 2.91], "at_the_core": {"+2/+1": 0.78, "+1/0": 0.89, "0/−1": 1.95, "−1/−2": 2.66}, "binding_eV_with_the_Fermi_level_at_the_window's_ends": [2.53, 1.2]}}, "by_place": {"about": "r²SCAN's binding at each unlike place that it relaxed, with the charge 0 there and in the perfect crystal. The crystal has hexagonal and cubic sites, and the reference is the lower, so a place of the other sort includes their difference.", "columns": ["x from the core's middle (Å)", "y", "the clean site's volume (% over the crystal's)", "nearest atoms", "binding (eV)"], "rows": [[-0.2, 0.6, 11.0, "3 C at 1.91–2.00 Å", 1.84], [-0.2, 0.6, 11.1, "3 C at 1.93–2.04 Å", 1.82], [-2.4, 0.6, 14.5, "3 C + 1 Si at 1.92–2.39 Å", 1.59], [2.5, 0.6, 12.3, "3 C + 1 Si at 1.93–2.41 Å", 1.54], [1.8, 3.0, -5.3, "4 C at 1.95–1.97 Å"], [5.4, 10.5, 0.2, "4 C at 1.95–1.96 Å", -0.02, "between the dislocations"]]}, "structures_in_r²SCAN": {"about": "Of the main states. Atoms are given in Å from the guest, with z along the line, and at the core y normal to (0001). The crystal's nearest neighbours are 1.89 Å apart. A Löwdin charge depends on its basis, and suits only a comparison of the two places.", "clean_core": {"period_ang": 6.16, "in_6.16_ang_of_line": {"rings_of_3_4_5_or_7_atoms": {"5": 4, "7": 8}, "atoms_without_their_four_usual_neighbours": {"Si bonded to 3 C and 1 Si": 4}}, "shortest_and_longest_bonds_ang": {"Si–C": [1.83, 2.04], "Si–Si": [2.33, 2.33]}, "least_and_greatest_bond_angle_deg": [94, 134]}, "at_the_core": {"ang_from_the_core's_middle": 0.6, "side": "the extra half-plane's (compressed)", "clean_site's_Voronoi_volume_percent_over_the_crystal's": 11.0, "clean_site's_neighbours": {"C": 3, "Si": 1}, "electron's_potential_energy_at_the_clean_site_over_the_far_atoms'_eV": 0.26, "nearest_atoms": "3 C at 1.91–2.00 Å", "ang_off_its_site": 0.18, "host_atoms_that_moved_over_0.3_bonds": 0, "Lowdin_charge_e": 1.15, "moment_added_to_the_cell_muB": 4.0, "guest's_Hirshfeld_moment_muB": 3.2, "atoms": ["Fe 0.00 0.00 0.00", "C 0.71 -0.77 1.60", "C 0.23 1.94 -0.22", "C -0.44 -0.79 -1.78", "Si -2.19 0.01 1.21", "Si -2.15 -0.11 -1.83", "Si 2.55 -0.07 1.25", "Si -0.60 2.47 1.33", "Si 0.31 -2.60 1.35", "Si 0.55 0.06 -3.03", "C -2.98 -0.76 -0.28", "Si -0.62 2.48 -1.75", "Si 0.07 -2.58 -1.77", "Si 1.97 2.48 -0.25", "C -2.35 1.85 1.30", "Si 2.64 0.05 -1.94", "C -0.74 -3.20 -0.18", "Si 0.56 0.07 3.26", "C 3.30 -0.71 -0.33"]}, "in_the_perfect_crystal": {"nearest_atoms": "4 C at 2.00 Å", "ang_off_its_site": 0.0, "host_atoms_that_moved_over_0.3_bonds": 0, "Lowdin_charge_e": 1.37, "moment_added_to_the_cell_muB": 5.0, "guest's_Hirshfeld_moment_muB": 3.66, "charge_correction_eV": 0.07, "atoms": ["Fe 0.00 0.00 0.00", "C -0.95 -0.67 1.63", "C -0.94 -0.67 -1.63", "C 1.89 -0.67 0.00", "C 0.00 2.00 0.00", "Si -0.01 -0.01 3.07", "Si -0.01 -0.01 -3.08", "Si 2.67 -0.01 1.53", "Si 2.67 -0.01 -1.53", "Si -2.66 -0.01 -1.55", "Si -2.66 -0.01 1.55", "Si 1.78 -2.51 0.00", "Si 1.77 2.52 0.00", "Si -0.89 -2.51 -1.55", "Si -0.89 -2.51 1.55", "Si -0.89 2.52 1.53", "Si -0.89 2.52 -1.53"]}}, "run_times": ["r²SCAN relaxation of the host alone in the dipole's cell, with a search for lower electronic states, in our DFT code (896 atoms): 516 s on 32 vCPUs (AMD EPYC).", "a search of a defect's sites and shapes, with the learned potential PET-OMat, 2 runs (896 atoms): 282 to 332 s each on 16 vCPUs (AMD EPYC).", "r²SCAN relaxation of the defect in the dipole's cell, with a search for lower electronic states, in our DFT code, 24 runs (896 atoms): 66 to 149 s each on one H100.", "relaxations with a learned potential, and not DFT, 11 runs (896 atoms): 7 to 17 s each on one shared H100.", "r²SCAN relaxation of the defect in the dipole's cell, with a search for lower electronic states, in our DFT code (896 atoms): 3,617 s on 32 vCPUs (AMD EPYC 9755).", "r²SCAN relaxation of the host after the guest has left, in the dipole's cell, with a search for lower electronic states, in our DFT code, 7 runs (896 atoms): 32 to 42 s each on one H100.", "HSE06 single point of the defect in the dipole's cell, with a search for lower electronic states, in our DFT code, 8 runs (896 atoms): 142 to 381 s each on one H100.", "HSE06 single point of the host alone in the dipole's cell, with a search for lower electronic states, in our DFT code (896 atoms): 58 s on one H200.", "r²SCAN relaxation of carriers that the clean core traps, in the dipole's cell, with a search for lower electronic states, in our DFT code, 2 runs (896 atoms): 600 to 648 s each on 32 vCPUs (AMD EPYC).", "HSE06 single point of carriers that the clean core traps, in the dipole's cell, with a search for lower electronic states, in our DFT code (896 atoms): 62 s on one H200.", "dielectric-dependent r²SCAN hybrid single point of the defect in the dipole's cell, with a search for lower electronic states, in our DFT code (896 atoms): 203 s on one H100.", "dielectric-dependent r²SCAN hybrid single point of the host alone in the dipole's cell, with a search for lower electronic states, in our DFT code (896 atoms): 86 s on one H100.", "r²SCAN relaxation of the host alone in the perfect supercell, with a search for lower electronic states, in our DFT code (896 atoms): 455 s on 32 vCPUs (AMD EPYC).", "r²SCAN relaxation of the defect in the perfect supercell, with a search for lower electronic states, in our DFT code, 10 runs (896 atoms): 64 to 241 s each on one H100.", "HSE06 single point of the defect in the perfect supercell, with a search for lower electronic states, in our DFT code, 6 runs (896 atoms): 127 to 585 s each on one H100.", "HSE06 single point of the host alone in the perfect supercell, with a search for lower electronic states, in our DFT code (896 atoms): 61 s on one H200.", "dielectric-dependent r²SCAN hybrid single point of the defect in the perfect supercell, with a search for lower electronic states, in our DFT code (896 atoms): 204 s on one H100.", "dielectric-dependent r²SCAN hybrid single point of the host alone in the perfect supercell, with a search for lower electronic states, in our DFT code (896 atoms): 88 s on one H100."]}